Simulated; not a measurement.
{"formula": "CoInSn3", "space_group": "C2/m", "property": "orbital make-up of the electronic states", "method": {"name": "r²SCAN, with Löwdin's projections of the states", "program": "our DFT code", "known_error": "In our tests on 61 crystals, our DFT code and VASP agreed within 0.05 eV on a centre and 1 point on a share nine times in ten, but another choice of orbitals often changes a share by 10 to 60% of itself, and typically moves a centre by 0.1 eV, or by 0.3 for an early metal's d and 0.7 for a metal's p."}, "notes": ["Our DFT code projects the states on free atoms' orbitals, made orthogonal by Löwdin's method, and our own script averages over energy, so counts and shares are approximate.", "A shell's centre is the mean energy of the middle 80% of its filled states, over all its element's atoms, and its marks are the means around their 10% and 90% points. Its count includes its share of the bonds, so a formally empty shell has one too.", "Energies are from the Fermi level, and states are counted down to −12 eV, or −17 for In 5s, In 5p, Sn 5s and Sn 5p. A shell may have gaps between its marks, so its centre is a mean and needn't be a level. Weight in a distant band can pull a mark far out, and the centre too.", "Densities of states are of both spins, and are converged to about 5%, except beside narrow peaks and in dips. Those at the Fermi level are averaged over about 0.1 eV, so beside a steep edge they take in its tail.", "The rest of the states lies in shells that aren't named, such as most elements' outer s, or in no orbital, as between the atoms. Most metals' empty p shells aren't projected on, so their neighbours' counts and shares take in part of that weight.", "These states are calculated without spin–orbit coupling, which would split In 5p and Sn 5p.", "The remaining notes are on the crystal's structure and ground state.", "r²SCAN puts the magnetic metals Cr, Fe and Co too low in energy beside many of their compounds, so one that has been made can seem unstable, most of all where that element is among its competing phases. r²SCAN puts grey tin, the reference for Sn, about 0.1 eV per atom too far below white tin, the metal (against the real difference in Mehl et al., arXiv:2010.07168). So a metal's formation energy can be about 0.1 eV too high for each Sn atom, as our fit to measured intermetallics also finds, with a wide scatter. That changes its energy above the hull only where elemental Sn is a competing phase."], "values": {"filled_shells": {"Co 3d": {"electrons_per_atom": 8.1, "centre_eV": -1.38, "lower_mark_eV": -2.9, "upper_mark_eV": -0.6}, "In 5s": {"electrons_per_atom": 1.2, "centre_eV": -5.06, "lower_mark_eV": -8.9, "upper_mark_eV": -1.4}, "In 5p": {"electrons_per_atom": 1.9, "centre_eV": -3.77, "lower_mark_eV": -9.2, "upper_mark_eV": -0.6}, "Sn 5s": {"electrons_per_atom": 1.5, "centre_eV": -6.82, "lower_mark_eV": -10.1, "upper_mark_eV": -2.2}, "Sn 5p": {"electrons_per_atom": 2.5, "centre_eV": -3.23, "lower_mark_eV": -8.1, "upper_mark_eV": -0.6}}, "states_at_the_fermi_level_per_eV_per_atom": 0.41, "mean_states_per_eV_per_atom_in_ranges_from_the_fermi_level": {"−1.5 to 0 eV": 1.09, "−0.3 to 0 eV": 0.5, "0 to 0.3 eV": 0.38, "0 to 1.5 eV": 0.39}, "shares_at_the_fermi_level_percent": {"Sn 5p": 44, "Co 3d": 30, "In 5p": 11, "Sn 5s": 7, "In 5s": 3, "the rest": 4}, "states_at_the_fermi_level_per_eV_per_atom_of_its_element": {"Co 3d": 0.6, "In 5s": 0.064, "In 5p": 0.23, "Sn 5s": 0.051, "Sn 5p": 0.3}}, "structure": {"cell": {"a": 10.523, "b": 8.216, "c": 6.549, "beta": 128.05}, "sites": [["Co", "4i", 0.2416, 0, 0.3735], ["In", "4i", 0.448, 0, 0.2358], ["Sn", "4i", 0.061, 0, 0.8426], ["Sn", "8j", 0.2364, 0.3045, 0.2707]], "relaxed_in": "r²SCAN", "starting_structure": "a calculated one from the Alexandria database"}, "ground_state": {"method": "r²SCAN", "program": "our DFT code", "energy_above_hull_meV_per_atom": 130, "magnetic_order": "none"}, "notes_on_the_results": {"notes": ["Within 1.5 eV of the Fermi level the density of states, per eV and atom and averaged over about 0.1 eV, is highest (1.44) at −0.90 eV. It stays above half of that from −2.18 to −0.38 eV, which reaches beyond those 1.5 eV. Within 1.5 eV of the Fermi level it is lowest (0.21) at +0.50 eV."]}, "run_times": {"this_property": ["Our DFT code, r²SCAN single point with density of states (10 atoms, 252 k-points, 1,573-point k-mesh for the density of states): 46 s on 16 vCPUs (AMD EPYC)."]}}